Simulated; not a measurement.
{"formula": "K2LaUS4", "space_group": "P2/m", "property": "orbital make-up of the electronic states", "method": {"name": "r²SCAN+rVV10, with Löwdin's projections of the states", "program": "our DFT code", "known_error": "In our tests on 61 crystals, our DFT code and VASP agreed within 0.05 eV on a centre and 1 point on a share nine times in ten, but another choice of orbitals often changes a share by 10 to 60% of itself, and typically moves a centre by 0.1 eV, or by 0.3 for an early metal's d and 0.7 for a metal's p."}, "notes": ["Our DFT code projects the states on free atoms' orbitals, made orthogonal by Löwdin's method, and our own script averages over energy, so counts and shares are approximate.", "A shell's centre is the mean energy of the middle 80% of its filled states, over all its element's atoms, and its marks are the means around their 10% and 90% points. Its count includes its share of the bonds, so a formally empty shell has one too.", "Energies are from the valence-band top, and states are counted down to −12 eV, or −17 for K 3p, La 5d, U 6d and S 3p. A shell may have gaps between its marks, so its centre is a mean and needn't be a level. Weight in a distant band can pull a mark far out, and the centre too.", "In reality the 5f states of U are much changed by spin–orbit coupling and by correlation, which are left out, so their figures are only a rough guide.", "The shares of the highest filled and the lowest empty state are means over any states that are degenerate with them. Those within 0.3 eV can differ, since a flatter band nearby can outweigh that state.", "The rest of the states lies in shells that aren't named, such as most elements' outer s, or in no orbital, as between the atoms. Most metals' empty p shells aren't projected on, so their neighbours' counts and shares take in part of that weight.", "The d shells of La and U are wide enough to take in part of the neighbours' states, so their weight in the filled states can be too high.", "The f shell of La is empty in the free atom, so its count is mixed in from other states, and its weight in the filled states depends much on the projection.", "The remaining notes are on the crystal's structure and ground state.", "A partly filled 5f shell has several states in r²SCAN, and a calculation can end in one that is up to 0.1 eV per atom above the lowest, with another gap and another ranking of the magnetic orders.", "The ground state's moments on uranium are the spins alone, without the orbital moments that spin–orbit coupling brings. The real moments on uranium, and their order, may be quite different, or they may vanish.", "r²SCAN puts the filled 5f levels of uranium too high and the empty ones too low, so the real gap may be much wider than r²SCAN's.", "r²SCAN+rVV10 can choose the wrong magnetic order, or give one to a crystal that really has none."], "caution": "The crystal's structure or ground state is in some doubt; see the notes after the results.", "structure": {"cell": {"a": 7.292, "b": 4.208, "c": 7.665, "beta": 108.54}, "sites": [["K", "1a", 0, 0, 0], ["K", "1e", 0.5, 0.5, 0], ["La", "1f", 0, 0.5, 0.5], ["U", "1g", 0.5, 0, 0.5], ["S", "2m", 0.2435, 0, 0.7122], ["S", "2n", 0.2704, 0.5, 0.2913]], "relaxed_in": "r²SCAN+rVV10", "starting_structure": "a calculated one from the Alexandria database"}, "values": {"filled_shells": {"K 3p": {"electrons_per_atom": 6.0, "centre_eV": -15.08, "lower_mark_eV": -15.3, "upper_mark_eV": -14.8}, "La 5d": {"electrons_per_atom": 1.7, "centre_eV": null, "lower_mark_eV": null, "upper_mark_eV": -2.8}, "La 4f": {"electrons_per_atom": 0.2, "centre_eV": -3.2, "lower_mark_eV": -4.1, "upper_mark_eV": -1.7}, "U 6d": {"electrons_per_atom": 2.0, "centre_eV": null, "lower_mark_eV": null, "upper_mark_eV": -3.3}, "U 5f": {"electrons_per_atom": 3.1, "centre_eV": -0.48, "lower_mark_eV": -2.7, "upper_mark_eV": -0.2}, "S 3p": {"electrons_per_atom": 4.8, "centre_eV": -3.73, "lower_mark_eV": -4.7, "upper_mark_eV": -3.0}}, "shares_within_0.3_eV_of_the_valence_band_top_percent": {"U 5f": 89, "S 3p": 4, "La 5d": 2, "U 6d": 2, "La 4f": 1, "the rest": 2}, "shares_within_0.3_eV_of_the_conduction_band_bottom_percent": {"U 6d": 35, "La 5d": 31, "S 3p": 9, "U 5f": 8, "La 4f": 1, "the rest": 15}, "shares_of_the_highest_filled_state_percent": {"U 5f": 92, "S 3p": 7, "La 4f": 1, "the rest": 1}, "shares_of_the_lowest_empty_state_percent": {"U 6d": 45, "La 5d": 32, "S 3p": 8, "the rest": 15}, "other_spins_edge_below_the_valence_band_top_eV": 2.76, "other_spins_edge_above_the_conduction_band_bottom_eV": 0.26, "top_and_bottom_have_opposite_spins": false}, "ground_state": {"method": "r²SCAN+rVV10", "program": "our DFT code", "energy_above_hull_meV_per_atom": 5, "magnetic_order": "ferromagnetic", "kind_of_order_is_decided_in_this_method": false}, "notes_on_the_results": {"notes": ["Part of La 5d lies far down, among the s bands, which pull its lower mark down to −12.8 eV, and can pull its centre too, which comes out at −4.86 eV, so neither is given as a value.", "Part of U 6d lies far down, among the s bands, which pull its lower mark down to −13.4 eV, and can pull its centre too, which comes out at −5.37 eV, so neither is given as a value.", "The highest energy at which K 3p holds most of the states is −14.87 eV, and the next band begins 0.90 eV above that.", "The remaining notes are on the crystal's structure and ground state.", "The magnetic order is undecided, since the lowest states are too close to rank with confidence."]}, "run_times": {"this_property": ["Our DFT code, r²SCAN+rVV10 single point with density of states (8 atoms, 225 k-points, 832-point k-mesh for the density of states, spin-polarised): 3.0 min on 16 vCPUs (Intel Xeon)."]}}